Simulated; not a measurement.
{"formula": "BaMo2O2(P2O7)2", "space_group": "P2_1/c", "property": "electronic permittivity and Born charges", "method": {"name": "HSE06 perturbation theory, with the ions held, on the structure from r²SCAN+U (U = 2.7 eV on Mo), in its magnetic order", "program": "dft", "known_error": "In our tests of HSE06 on 15 magnetic insulators, beside four in which it gave no value or didn't finish, the electronic permittivity was typically 6% from the measured one, and no crystal's mean error was much over 10%, except in two compounds of Eu, whose values were 20 and 51% too high, but no tested crystal had a moment on a 4d or 5d metal."}, "notes": ["The indices and the reflectance, at normal incidence, hold well below the gap and above the vibrations, and the polarisability is by Clausius and Mossotti's relation. A single permittivity is a mean over directions, and the single index and the reflectance follow from the mean electronic permittivity. The principal indices are listed lowest first, and the birefringence is their spread.", "Tensors have x along a and y in the plane of a and b, and a Born tensor is that of the atom at its site's listed position, with a row for each direction of the field. An element's sites are numbered in the structure's order.", "The structure's stability wasn't tested in HSE06.", "The remaining notes are on the crystal's structure and ground state.", "A real form can lie above another if it is made at high pressure or temperature. DFT can also misrank two forms, as r²SCAN puts rutile above anatase, and hcp Co above bcc.", "The gap in r²SCAN+U may be too narrow, but a U on Mo or W can also open a gap in a crystal that is really a metal.", "r²SCAN+U can choose the wrong magnetic order, or give one to a crystal that really has none.", "A U can give moments to a compound with one d electron that really has none, as it does the metal SrVO₃, and VO₂, whose ions really pair."], "caution": "The crystal's structure or ground state is in some doubt; see the notes after the results.", "structure": {"cell": {"a": 6.482, "b": 12.419, "c": 9.184, "beta": 123.85}, "sites": [["Ba", "2a", 0, 0, 0], ["Mo", "4e", 0.4601, 0.1895, 0.6601], ["P", "4e", 0.1238, 0.6931, 0.9338], ["P", "4e", 0.3447, 0.5556, 0.2499], ["O", "4e", 0.1547, 0.211, 0.6627], ["O", "4e", 0.1802, 0.5297, 0.3086], ["O", "4e", 0.1824, 0.5863, 0.0459], ["O", "4e", 0.1884, 0.6719, 0.8001], ["O", "4e", 0.2753, 0.7165, 0.5594], ["O", "4e", 0.326, 0.1542, 0.4516], ["O", "4e", 0.4664, 0.1474, 0.1517], ["O", "4e", 0.4938, 0.5387, 0.7419]], "relaxed_in": "r²SCAN+U (U = 2.7 eV on Mo)", "starting_structure": "a measured one from the Crystallography Open Database"}, "values": {"electronic_permittivity": 2.99, "refractive_index": 1.73, "principal_refractive_indices": [1.697, 1.736, 1.757], "birefringence": 0.059, "reflectance_below_the_gap": 0.072, "electronic_polarisability_Å3_per_formula_unit": 29.3, "electronic_permittivity_tensor": [[3.09, 0, 0], [0, 3.01, 0], [0, 0, 2.88]], "born_charges_e": [{"site": "Ba", "mean": 2.9, "tensor": [[3.32, -0.25, -0.17], [-0.32, 2.5, -0.04], [0, -0.15, 2.89]]}, {"site": "Mo", "mean": 4.89, "tensor": [[5.18, 0.19, 0.06], [0.2, 5.13, 0.24], [-0.14, 0.45, 4.37]]}, {"site": "P1", "mean": 4.19, "tensor": [[5.02, -0.31, 0.04], [0.29, 3.42, 0.18], [0.26, 0.13, 4.14]]}, {"site": "P2", "mean": 3.97, "tensor": [[3.49, -0.01, 0.05], [-0.18, 4.91, -0.08], [-0.18, 0.13, 3.51]]}, {"site": "O1", "mean": -2.1, "tensor": [[-4.1, 0.01, -0.76], [-0.01, -0.91, -0.01], [-0.82, -0.09, -1.29]]}, {"site": "O2", "mean": -1.63, "tensor": [[-2.17, -0.26, 0.54], [-0.24, -1.36, 0.1], [0.52, 0.07, -1.35]]}, {"site": "O3", "mean": -1.8, "tensor": [[-1.01, -0.06, -0.06], [-0.18, -1.95, 0.98], [0.07, 0.88, -2.44]]}, {"site": "O4", "mean": -1.94, "tensor": [[-3.28, 0.08, 0.69], [-0.04, -0.97, -0.18], [0.64, -0.24, -1.57]]}, {"site": "O5", "mean": -1.91, "tensor": [[-1.3, 0.08, -0.25], [0.17, -1.73, 0.87], [-0.3, 0.8, -2.72]]}, {"site": "O6", "mean": -1.09, "tensor": [[-0.73, 0.01, 0.14], [0.05, -0.71, -0.36], [0.29, -0.39, -1.83]]}, {"site": "O7", "mean": -1.98, "tensor": [[-1.2, 0.49, -0.25], [0.55, -3.58, 0.5], [-0.28, 0.62, -1.15]]}, {"site": "O8", "mean": -2.06, "tensor": [[-1.57, 0.75, -0.11], [1.04, -3.5, -0.54], [-0.07, -0.46, -1.12]]}]}, "ground_state": {"method": "r²SCAN+U", "program": "dft", "energy_above_hull_meV_per_atom": 6, "magnetic_order": "antiferromagnetic", "kind_of_order_is_decided_in_this_method": false}, "notes_on_the_results": {"notes": ["The remaining notes are on the crystal's structure and ground state.", "The crystal lies 6 meV per atom above another structure of this formula, one from the Materials Project in space group P2_1/c too but with its atoms arranged differently.", "The magnetic order is undecided, since the lowest states are too close to rank with confidence.", "The gap depends on the order: in r²SCAN+U and on the same k-points, another state, with a net moment of 1.0 μB per formula unit, has a gap that is 0.06 eV narrower."]}, "run_times": {"this_property": ["HSE06 single point (46 atoms, 8 k-points, spin-polarised): 16 min on 16 vCPUs (Intel Xeon).", "HSE06 DFPT permittivity and Born charges with their ground state (46 atoms, 8 k-points, further k-points of its own for the field's response, spin-polarised): 12 min on 32 vCPUs (Intel Xeon).", "Together these used 11 vCPU-hours."]}}